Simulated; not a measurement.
{"fragment": "SiCl(CH3)2", "formula": "SiC2H6Cl", "face": "Ru(0001)", "about": "Part of a network of reactions for the thermal atomic layer deposition of Ru on itself. The slab was cut from the crystal at rev-vdW-DF2's lattice (a = 2.711, c = 4.276 Å), and is 6.4 Å thick, with its lowest 50% of atoms held. In rev-vdW-DF2's tests of this slab with Cl, CO and an adatom, a finer k-mesh than the energies' moved an energy of adsorption by up to 0.01 eV (0.5%), a wider cell (where the site was the same) by 0.01 eV (0.6%), and more held layers by 0.07 eV (3.3%), where the percentages are of those energies' mean size.", "method": "Plane-wave PAW DFT. rev-vdW-DF2 made the structures and vibrations, from starts that learned potentials proposed, and r²SCAN+rVV10, optB88-vdW and RPBE are single points on those structures. optB88-vdW is close kin to rev-vdW-DF2, so their agreement shows little, and RPBE has no dispersion, so it binds large fragments too weakly. A star marks what is adsorbed. Each fragment is alone in its cell on a clean face, where a film that grows is crowded and rough. Energies are electronic, with no zero-point energy unless they say so. The slab is Ru64, with its lowest 32 atoms held, in a cell of 1.02 nm² by 25 Å, with a dipole correction. Its k-mesh is 2×2 shifted for structures and 3×3 shifted for energies, which are extrapolated from a Gaussian smearing of 0.2 eV. Each energy had a search for lower electronic states. rev-vdW-DF2's also tested for a magnet, and the other methods have spin only where it found one. Free molecules and solids were relaxed in rev-vdW-DF2 too, in cells and meshes of their own, and each method has one cutoff for them and the slab. Atoms count as bonded within 1.22 times the sum of their covalent radii plus 0.1 Å, and hollows of different stacking aren't told apart. Wavenumbers are with the slab held still, so by the reduced mass the stretch of a bond to one of its atoms is too low, by up to about half where that atom is much the lighter.", "search": "The learned potential PET-MAD relaxed 112 starts, which were made by docking it at random sites. It then tried 64 changes to the lowest. Another learned potential relaxed 144 more starts. DFT relaxed 5 of the proposed structures.", "known_errors": ["Against 9 binding energies of H, O and small molecules on Ru, Rh and Ir, derived from measurements, the mean absolute error was 0.33 eV (29% of the mean size) in rev-vdW-DF2, 0.49 (43%) in r²SCAN+rVV10, 0.33 (29%) in optB88-vdW and 0.29 (25%) in RPBE. In rev-vdW-DF2, all of them were too strong. RPBE's error is mostly that of NH₃ and two alkanes, which it binds too weakly or not at all. In rev-vdW-DF2, 7 differences between them of over 0.2 eV (0.61 on average) were 25% off, and 100% had the right sign. So rev-vdW-DF2 missed our pass mark (0.2 eV and 25%, with differences under 50% off and 85% right in sign). Trends between faces are barely tested. No measured case had a halogen, a precursor or a large ligand, or was on Mo or a compound.", "A random 75 early fragments were searched again, about three times as hard and from another seed. In rev-vdW-DF2 that found a state over 0.1 eV lower (3% of a mean formation energy) in 6 of them, by at most 0.8 eV. The larger ones among them had had about 50 to 65 starts on PET-MAD, where later ones have 112."], "first_starts_that_became_something_else_on_PET-MAD": {"Si(CH3)2* + Cl*": 17}, "formation_energy_eV": {"reaction": "2 CH4(g) + SiH4(g) + HCl(g) → SiCl(CH3)2* + 3.5 H2(g)", "rev-vdW-DF2": -2.09, "r²SCAN+rVV10": -2.31, "optB88-vdW": -2.11, "RPBE": -0.71, "range": "1.60 eV, 89% of their mean size (0.22 eV without RPBE)", "signs": "agree"}, "in_rev-vdW-DF2": {"bonded": "Si to 1 Ru; Cl to 1 Ru", "bonds_to_the_slab_Å": {"Si5–Ru(s)": [2.38], "Cl10–Ru(s)": [2.47]}, "own_bonds_Å": {"C1–Si5": 1.89, "Si5–C6": 1.89, "Si5–Cl10": 2.27}, "bader_charge_e": 0.06, "bader_charges_e": {"C1": -0.71, "Si5": 2.02, "C6": -0.71, "Cl10": -0.64}, "work_function_eV": {"clean": 5.3, "with_it": 4.8}, "d_band_centre_of_the_bonded_atoms_when_clean_eV": -1.46, "largest_move_of_a_slab_atom_Å": 0.04, "wavenumbers_cm-1": "7i 41 46 131 147 165 172 174 193 211 294 308 634 660 724 731 766 829 1220 1229 1383 1385 1392 1398 2921 2922 2997 3001 3004 3009", "poses_and_their_eV_above_it_on_the_structures_mesh": [["Si to 1 Ru; Cl to 1 Ru", 0.0], ["Si to 1 Ru; Cl to 2 Ru", 0.01], ["Si to 2 Ru; Cl to 1 Ru", 0.02]], "structure_Å": "C1 0.00 0.00 3.39; H2 -0.70 0.85 3.42; H3 0.29 -0.26 4.41; H4 -0.54 -0.85 2.94; Si5 1.51 0.48 2.37; C6 2.59 1.60 3.43; H7 2.67 1.20 4.46; H8 2.14 2.60 3.48; H9 3.61 1.71 3.01; Cl10 2.69 -1.45 2.51; Ru(s) 1.31 0.88 0.03; Ru(s) 2.67 -1.48 0.04"}, "run_times": ["a search for a fragment's poses with the learned potential PET-MAD (74 atoms): 381 s on 16 vCPUs (AMD EPYC).", "relaxations with a learned potential, and not DFT (74 atoms): 29 s on one shared H100.", "rev-vdW-DF2 relaxation of a slab, 6 runs (64 to 74 atoms): 29 to 848 s each on 16 vCPUs (AMD EPYC, Intel Xeon).", "rev-vdW-DF2 single point on a slab, with a search for lower electronic states, 4 runs (64 to 74 atoms): 18 to 683 s each on 16 vCPUs (AMD EPYC, Intel Xeon).", "r²SCAN+rVV10 single point on a slab, with a search for lower electronic states, 2 runs (64 to 74 atoms): 115 to 163 s each on 16 vCPUs (AMD EPYC).", "optB88-vdW single point on a slab, with a search for lower electronic states, 2 runs (64 to 74 atoms): 35 to 63 s each on 16 vCPUs (AMD EPYC).", "RPBE single point on a slab, with a search for lower electronic states, 2 runs (64 to 74 atoms): 31 to 155 s each on 16 vCPUs (AMD EPYC, Intel Xeon).", "rev-vdW-DF2 force constants of an adsorbate by finite differences in the DFT code, 2 runs (74 atoms): 441 to 473 s each on 16 vCPUs (AMD EPYC)."]}